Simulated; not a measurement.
{"formula": "Y3Fe2Sn4", "space_group": "P-1", "property": "magnetic moments under pressure", "method": {"name": "r²SCAN, from cells of slightly less and more volume with the shape and atoms relaxed, at 0 K", "program": "dft", "known_error": "In our tests of r²SCAN on three strongly magnetic metals, the net moment's fall with pressure was within 12% of the measured one in two of them, but three times too small in YFe₂, and in 29 crystals whose d ln m/d ln V was 1 or more, another meta-GGA found no magnetic order in half, and typically differed by a factor of two in the rest."}, "notes": ["The values leave out spin–orbit coupling.", "The remaining notes are on the crystal's structure and ground state.", "r²SCAN puts the magnetic metals Cr, Fe and Co too low in energy beside many of their compounds, so one that has been made can seem unstable, most of all where that element is among its competing phases.", "r²SCAN can give a metal moments that are too large, or that the real one lacks, and can choose the wrong order."], "caution": "The crystal's structure or ground state is in some doubt; see the notes after the results.", "structure": {"cell": {"a": 4.399, "b": 6.209, "c": 8.617, "alpha": 105.56, "beta": 90.43, "gamma": 109.62}, "sites": [["Y", "1a", 0, 0, 0], ["Y", "2i", 0.3657, 0.7456, 0.3079], ["Fe", "2i", 0.3417, 0.5858, 0.601], ["Sn", "2i", 0.0533, 0.161, 0.3846], ["Sn", "2i", 0.3012, 0.5934, 0.9147]], "relaxed_in": "r²SCAN", "starting_structure": "a guess, made by putting other elements into a structure that a learned potential had relaxed, and scaling its cell"}, "values": {"log_moment_slope_with_log_volume": 0.55, "hydrostatic_bulk_modulus_GPa": 73.1}, "ground_state": {"method": "r²SCAN", "program": "dft", "energy_above_hull_meV_per_atom": 85, "magnetic_order": "antiferromagnetic"}, "notes_on_the_results": {"notes": ["With 2% less and more volume (steps of 0.02 in ln V), and the shape and atoms relaxed, in the same magnetic order, the pressure changes by +1.53 and −1.40 GPa, which is a bulk modulus of 73.1 GPa. Each 1% of volume changes a by 0.25%, b by 0.42% and c by 0.33%, and the angles too.", "The integral of the spin density's size, which is 0.74 μB per atom, changes by −1.13% when squeezed and by +1.08% when stretched, so d ln m/d ln V is 0.55.", "The remaining notes are on the crystal's structure and ground state.", "The crystal's relaxation began in space group C2/m with 9 atoms in the primitive cell, and didn't keep that symmetry.", "Against the structure on which the magnetic orders were first compared, the lowest one's relaxation strains the crystal by up to 2.7% and shifts atoms by up to 0.25 Å."]}, "run_times": {"this_property": ["r²SCAN relaxation in a fixed cell, 9 runs (18 atoms, 240 k-points, spin-polarised): from 71 s (1 step) to 3.5 min (4 steps) on 16 vCPUs (AMD EPYC), summing to 19 min."]}}